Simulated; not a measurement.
{"formula": "K3HoAc2Se6", "space_group": "C2/m", "property": "refractive index and optical absorption", "method": {"name": "r²SCAN+rVV10 by independent particles, moved to HSE06's gap, without excitons, local fields, phonons or spin–orbit coupling", "program": "our DFT code", "known_error": "We have no test with 4f electrons held in the core, and in our tests on 54 other crystals with direct gaps over 1.2 eV, it missed the refractive index measured below the gap by 3% on average."}, "notes": ["The 4f electrons of Ho are held in the core, so every transition from or to them is missing, and the real crystal can absorb light below these onsets.", "The onsets share the error of HSE06's gap. In our tests on six semiconductors with 4f electrons in the core, HSE06's gap was narrower than the measured one, mostly an edge of absorption, by 0.35 eV on average and by up to 0.6.", "Coordinates of k are in the reciprocal axes of the conventional cell.", "The remaining notes are on the crystal's structure and ground state.", "Ho is calculated as trivalent, with its 4f electrons held in the core, so their moment and levels are left out. Its PAW file is pslibrary's, regenerated with an added f projector that was set by agreement with VASP.", "The gap in r²SCAN+rVV10 is usually too narrow, but the 4f levels that are left out, above all Pr's and Tb's, can really lie inside a wide gap, and make the real one narrower still.", "With spin–orbit coupling a gap in r²SCAN+rVV10 is usually too narrow, so it needn't be nearer the real one than the gap without.", "The ground state's values with spin–orbit coupling are our DFT code's without it, plus the changes that VASP finds in r²SCAN, since our DFT code can't add it with our PAW files that hold 4f electrons in the core."], "caution": "Some of these results are doubtful; see the notes after them.", "values": {"refractive_index_at_long_wavelengths": 2.2, "electronic_permittivity": 4.86, "refractive_index_at_589_nm": 2.33, "refractive_index_at_589_nm_by_polarisation": {"perpendicular to the ab plane": 2.23, "along b": 2.37, "along a": 2.37}, "birefringence_at_long_wavelengths": 0.109, "birefringence_at_589_nm": 0.143, "abbe_number": 13, "onset_of_direct_absorption_at_1_per_μm_eV": 3.46, "onset_above_band_gap_eV": 0.35, "onset_of_direct_absorption_at_10_per_μm_eV": 3.64, "direct_absorption_at_589_nm_per_μm": 0, "efficiency_of_an_ideal_solar_cell_0.5_μm_thick_by_direct_absorption_percent": 1.3}, "structure": {"cell": {"a": 7.656, "b": 13.263, "c": 7.992, "beta": 108.71}, "sites": [["K", "2a", 0, 0, 0], ["K", "4g", 0, 0.3312, 0], ["Ho", "2d", 0, 0.5, 0.5], ["Ac", "4h", 0, 0.1664, 0.5], ["Se", "4i", 0.2598, 0, 0.7159], ["Se", "8j", 0.2286, 0.3435, 0.7164]], "relaxed_in": "r²SCAN+rVV10", "starting_structure": "a calculated one from the Alexandria database"}, "ground_state": {"method": "r²SCAN+rVV10", "program": "our DFT code", "energy_above_hull_meV_per_atom": 17, "magnetic_order_without_4f_moments": "none"}, "notes_on_the_results": {"notes": ["Every transition is moved up by 0.50 eV, which makes the least direct gap 3.35 eV, as in HSE06. The band gap in HSE06 is 3.12 eV, and without phonons nothing is absorbed between the two.", "The transition across r²SCAN+rVV10's least direct gap, at the zone-boundary point k = (0.5, 0.5, −0.5), is forbidden or nearly so: its Kane energy 2|p|²/m is under 0.01 eV. The first transition at that point whose mean Kane energy is 1 eV or more lies 0.12 eV higher.", "Some polarisation reaches 1 per μm at 3.45 eV, and at 3.54 eV all of them do, a spread of 0.09 eV. The first polarisation lies at 13° from a and the last perpendicular to the ab plane, 76° apart.", "Up to 10 eV, the mean ε₂, smoothed by 0.1 eV, has peaks of 5.5 at 4.4 eV and 7.6 at 6.7 eV.", "Sunlight (AM1.5G) offers 1.3 mA/cm² above the band gap of 3.12 eV, of which a film 500 nm thick on a mirror, with no reflection at its front, absorbs 0.5 by direct transitions. With only the radiative loss of a perfect absorber with that gap, a film's efficiency would be 1.3%.", "Spin–orbit coupling, which is left out, narrows the least direct gap by an estimated 0.05 eV, and may move the onsets by as much.", "The remaining notes are on the crystal's structure and ground state.", "The ground state's band edges weren't searched for again with spin–orbit coupling, so its gap with that may be too wide."]}, "run_times": {"this_property": ["Our DFT code, HSE06 single point with band energies (12 atoms, 3×3×3 k-mesh, bands at 5 k-points): 3.5 min on 32 vCPUs (Intel Xeon).", "Our DFT code, r²SCAN+rVV10 single point with independent-particle optics, 2 runs (12 atoms, 45 k-points): 78 s (1 k-point for the optics, 57 empty bands) and 21 min (96 empty bands, k·p interpolation between the k-points) on 4 vCPUs (Intel Xeon).", "Together these used 3.3 vCPU-hours."]}}